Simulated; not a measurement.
{"formula": "Cu2ZnGaTe4", "space_group": "I-42m", "property": "surface energy and work function", "of": {"face": "(1 0 1)", "termination": "half a plane of Zn, with Te at 0.63 Å beneath it as cut"}, "method": {"name": "r²SCAN+rVV10 on a slab", "program": "dft", "known_error": "In our r²SCAN tests, work functions were 0.2 eV too low on average and up to 0.7 (37 faces of 16 crystals), and five elements' mean surface energies within 21% of measurement; compounds' are untested."}, "notes": ["The surface stress is rough: in our test on one face of a metal, it went from 0.8 to 1.9 N/m with the mesh and the thickness.", "The cut leaves half of one plane on each side, and a face that ends in a whole plane can have very different values.", "The cut breaks 5.0 Cu–Te (2.54 Å) and 5.0 Zn–Te (2.62 Å) bonds per nm², for the two new faces together.", "The slab is bare and stoichiometric. A learned potential (PET-OMat) chose its cut and starting positions, from which r²SCAN+rVV10 relaxed it. A reconstruction may have been missed, and no other thickness was tried.", "The values leave out spin–orbit coupling."], "caution": "Some of these results are doubtful; see the notes after them.", "structure": {"cell": {"a": 5.938, "c": 12.036}, "sites": [["Cu", "4d", 0, 0.5, 0.25], ["Zn", "2a", 0, 0, 0], ["Ga", "2b", 0, 0, 0.5], ["Te", "8i", 0.2497, 0.2497, 0.131]], "relaxed_in": "r²SCAN+rVV10", "starting_structure": "a calculated one from the Alexandria database", "slab": {"atoms": 48, "thickness_A": 16.0, "surface_cell": {"a": 5.94, "b": 13.42, "gamma": 90.0}}}, "values": {"surface_energy_J_per_m2": 0.61, "work_function_eV": 4.93, "tensile_surface_stress_averaged_over_directions_N_per_m": 0.5, "outer_atoms_move_out_from_slab_middle_A": {"Zn": -1.95}}, "ground_state": {"method": "r²SCAN+rVV10", "program": "dft", "energy_above_hull_meV_per_atom": 13, "magnetic_order": "none"}, "notes_on_the_results": {"notes": ["Relaxing forms new Cu–Zn bonds of 2.49 Å.", "It moves Zn atoms by up to 2.0 Å, so the values are of a face that has rearranged, and may no longer end as it was cut.", "Another cut of this face gives 0.65 J/m², as the mean of its two sides.", "Another cut of this face gives 0.61 J/m², as the mean of its two sides."]}, "run_times": {"this_property": ["The learned potential PET-OMat, first guess at the structure, which DFT may not use (8 atoms): 7 s on 4 vCPUs (AMD EPYC).", "The learned potential PET-OMat, screening and relaxations of candidate slabs, 3 runs (at most 112 atoms): from 59 s (1 face) to 4.8 min (13 faces) on 16 vCPUs (AMD EPYC), summing to 7.1 min.", "r²SCAN+rVV10 relaxation in a fixed cell, 5 runs (cell with vacuum): from 1.8 min (24 atoms, 25 k-points, 5 steps) to 3.5 min (48 atoms, 20 k-points, 11 steps) on 16 vCPUs, summing to 13 min.", "r²SCAN+rVV10 single point, 10 runs: from 18 s (8 atoms, 1,024 k-points) to 4.5 min (48 atoms, 40 k-points, cell with vacuum) on 16 vCPUs (Intel Xeon), summing to 18 min.", "Together these used 10 vCPU-hours.", "These runs were for 5 cuts of its faces together."]}}